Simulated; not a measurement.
{"title": "The residual resistivity of Cu (fcc) with O between the sites, 2.9 for each 100 of all its sites", "composition, at.%": {"Cu": 97.2, "O": 2.8}, "the perfect crystal": "Cu (fcc), Fm-3m (225)", "series": ["The residual resistivity of Cu (fcc) with O between the sites", "The residual resistivity of Cu (fcc) with defects, about 3 for each 100 of all the crystal's sites", "The residual resistivity of conductors with O between the sites, about 3 for each 100 of all the crystal's sites"], "method": "The Kubo–Greenwood formula, summed by our own script on the levels and velocities of plane-wave PAW DFT in VASP 6.6.1, in r²SCAN, PBEsol and LDA, all on structures that PBEsol relaxed at 520 eV on 2×2×2 k-points. Each method has one self-consistent run on each cell, on 8 other inequivalent k-points, at 400 eV, with a Gaussian smearing of 0.1 eV and the PBE PAW datasets O and Cu. The runs have no spin, and no moments were tried. A periodic cell conducts perfectly by itself, so each one's conductivity, as a mean over directions, was summed with an added scattering rate η of 0.1 to 0.5 eV (a Lorentzian's half width), and fitted to 1/(ρ + aη) + cη. The result is the cells' mean ρ, and the extrapolation is our own. The atoms are at rest, so it leaves out phonons, as well as grain boundaries, surfaces, spin–orbit coupling and localisation beyond the cell.", "structures found by": "Three supercells of different shapes each had 208 Cu sites. In each, 6 O atoms were put at random, but at least 2.45 Å apart, on images of one place. That place is the lowest that the learned potential PET-MAD found for a lone one, by relaxing it from 3 holes and points between neighbours. Each cell was shaken and relaxed on PET-MAD, and PBEsol then relaxed its atoms and its cell. The disorder is frozen in, and wasn't annealed. We didn't calculate whether the crystal would hold so much, or would hold it in this form, so a real film may instead have other defects, clusters or a second phase.", "our tests": "We compared about 680 of our results with about 3 defects for each 100 sites, in PBEsol, with the dilute limit by another method and program, which they needn't match exactly. In hosts with ample carriers, about 530 defects with no spin gave a median of 0.99 times that limit, with four fifths between 0.78 and 1.22 times, and all between 0.3 and 2.5. Another 70 weak scatterers, whose limit is under 5 µΩ·cm, gave 0.8 to 2.3 times, and 34 that were run with spin 0.2 to 1.9. In semimetals and other hosts with few carriers, 46 gave 0.1 to 3.3 times. That leaves out the cases that we call unresolved and ten whose guests lay in another place, and no larger amount was compared. The functionals share these errors, so their spread is no bound on them.", "lab check": "This method narrowly passed its lab check on crystals. r²SCAN (or PBEsol, for three with moments) was off by a factor of 1.32 on average, where our limit for passing is 1.35, against the measured residual resistivities of 21 crystals with 2 to 26% of vacancies or solutes. It gave 0.6 to 1.3 times the measured value, but 3.5 times for one nitride whose perfect crystal is unstable. It put in the right order all ten pairs that differ only in amount, and whose measured values differ by over 20%. None had interstitials or exchanged atoms, and none was of NiAl, TiN, Ru, Mo, Rh or Ir.", "results": {"r²SCAN": {"the residual resistivity, in µΩ·cm": 18.7, "the same from each cell alone, µΩ·cm": [19.8, 21.0, 15.3], "the same from η of 0.2 to 0.6 eV, µΩ·cm": 19.9, "the same for the perfect crystal, which should give zero, µΩ·cm": 0.0, "states at the Fermi level, per eV and atom": 0.28, "the perfect crystal's states there": 0.29}, "PBEsol": {"the residual resistivity, in µΩ·cm": 18.5, "the same from each cell alone, µΩ·cm": [19.8, 20.8, 15.0], "the same from η of 0.2 to 0.6 eV, µΩ·cm": 19.7, "the same for the perfect crystal, which should give zero, µΩ·cm": 0.0, "states at the Fermi level, per eV and atom": 0.3, "the perfect crystal's states there": 0.31}, "LDA": {"the residual resistivity, in µΩ·cm": 18.6, "the same from each cell alone, µΩ·cm": [19.9, 20.7, 15.1], "the same from η of 0.2 to 0.6 eV, µΩ·cm": 19.7, "the same for the perfect crystal, which should give zero, µΩ·cm": 0.0, "states at the Fermi level, per eV and atom": 0.3, "the perfect crystal's states there": 0.31}}, "the methods' range, as % of their mean": 1, "the resistivity over the number of defects for each 100 of all the sites, µΩ·cm": {"r²SCAN": 6.5, "PBEsol": 6.4, "LDA": 6.4}, "each element's rough share of the states at the Fermi level within the atoms' spheres, in r²SCAN, %": {"Cu": 98, "O": 2}, "the relaxed cells, in PBEsol": {"density, g/cm³": 9.11, "the perfect crystal's density, g/cm³": 9.32, "swelling over the perfect crystal with as many sites, % by volume (unsure by 0.5 points or more)": 3.1, "a guest's mean number of host atoms within 1.25 times its distance from the second nearest": {"Cu": 6.0}, "the largest principal strain of any cell against the perfect crystal, at equal volumes, % (unsure by up to 2 points)": 1.1, "rms move of the atoms from their sites, Å": 0.09, "shortest and typical distance from an atom of the first element to the nearest of the second, Å": {"O–O": [2.56, 4.28], "O–Cu": [1.85, 1.95], "Cu–Cu": [2.37, 2.46]}}, "the first cell": {"vectors, Å": [[3.586, -8.999, 9.008], [3.583, -7.198, -10.807], [12.589, 5.418, 0.003]], "atoms, Å": [["O", 12.55, 0.01, -3.59], ["O", 16.22, -3.6, -3.61], ["O", 7.17, -10.79, -5.39], ["O", 10.77, -3.59, -9.01], ["O", 5.39, -7.21, 7.21], ["O", 5.38, -8.97, 1.82], ["Cu", 16.15, -3.58, -9.0], ["Cu", 16.13, -5.41, -7.25], ["Cu", 16.13, -7.24, -5.43], ["Cu", 14.36, -10.75, -3.62], ["Cu", 16.14, -8.99, -3.6], ["Cu", 17.93, -7.22, -3.57], ["Cu", 14.36, -12.57, -1.96], ["Cu", 16.16, -10.75, -1.8], ["Cu", 17.94, -8.99, -1.76], ["Cu", 10.78, -5.56, -9.0], ["Cu", 12.73, -3.58, -9.01], ["Cu", 14.38, -1.76, -9.0], ["Cu", 9.0, -8.98, -7.23], ["Cu", 10.79, -7.21, -7.19], ["Cu", 12.59, -5.41, -7.19], ["Cu", 14.36, -3.59, -7.21], ["Cu", 9.15, -10.76, -5.42], ["Cu", 10.81, -8.96, -5.4], ["Cu", 12.58, -7.19, -5.4], ["Cu", 14.36, -5.42, -5.42], ["Cu", 16.16, -3.57, -5.58], ["Cu", 9.03, -12.44, -3.58], ["Cu", 10.81, -10.75, -3.59], ["Cu", 12.57, -8.97, -3.6], ["Cu", 14.34, -7.21, -3.6], ["Cu", 16.13, -5.57, -3.57], ["Cu", 8.98, -14.4, -1.63], ["Cu", 10.79, -12.57, -1.8], ["Cu", 12.55, -10.75, -1.81], ["Cu", 14.35, -8.97, -1.8], ["Cu", 16.14, -7.22, -1.77], ["Cu", 14.34, -10.62, 0.01], ["Cu", 16.16, -8.97, 0.02], ["Cu", 17.96, -7.21, 0.0], ["Cu", 5.38, -7.21, -9.0], ["Cu", 7.19, -5.42, -8.99], ["Cu", 8.81, -3.59, -8.98], ["Cu", 5.37, -8.98, -7.25], ["Cu", 7.19, -7.19, -7.23], ["Cu", 8.97, -5.42, -7.18], ["Cu", 10.77, -3.6, -7.04], ["Cu", 12.58, -1.78, -7.2], ["Cu", 14.39, 0.04, -7.21], ["Cu", 5.2, -10.86, -5.45], ["Cu", 7.21, -8.82, -5.41], ["Cu", 9.01, -7.18, -5.4], ["Cu", 10.78, -5.42, -5.39], ["Cu", 12.58, -3.61, -5.41], ["Cu", 14.38, -1.77, -5.43], ["Cu", 7.19, -10.8, -3.41], ["Cu", 9.01, -8.96, -3.58], ["Cu", 10.78, -7.18, -3.6], ["Cu", 12.56, -5.42, -3.6], ["Cu", 14.24, -3.63, -3.59], ["Cu", 7.17, -12.62, -1.76], ["Cu", 9.02, -10.77, -1.76], ["Cu", 10.78, -8.97, -1.79], ["Cu", 12.55, -7.19, -1.8], ["Cu", 14.33, -5.43, -1.77], ["Cu", 16.12, -3.59, -1.64], ["Cu", 7.17, -14.4, 0.02], ["Cu", 9.0, -12.59, 0.02], ["Cu", 10.77, -10.77, 0.02], ["Cu", 12.53, -8.96, 0.01], ["Cu", 14.33, -7.2, 0.01], ["Cu", 16.13, -5.43, 0.0], ["Cu", 12.53, -10.77, 1.83], ["Cu", 14.32, -8.96, 1.81], ["Cu", 16.14, -7.18, 1.79], ["Cu", 3.59, -7.17, -7.23], ["Cu", 5.4, -5.39, -7.21], ["Cu", 7.18, -3.6, -7.18], ["Cu", 5.4, -7.15, -5.43], ["Cu", 7.19, -5.4, -5.4], ["Cu", 8.96, -3.6, -5.38], ["Cu", 10.74, -1.78, -5.4], ["Cu", 12.56, 0.04, -5.56], ["Cu", 5.57, -8.94, -3.54], ["Cu", 7.23, -7.14, -3.58], ["Cu", 9.0, -5.39, -3.6], ["Cu", 10.76, -3.61, -3.6], ["Cu", 12.55, -1.94, -3.59], ["Cu", 14.52, 0.08, -3.59], ["Cu", 5.37, -10.84, -1.76], ["Cu", 7.25, -8.96, -1.77], ["Cu", 9.01, -7.17, -1.79], ["Cu", 10.78, -5.39, -1.8], ["Cu", 12.55, -3.61, -1.77], ["Cu", 14.36, -1.77, -1.75], ["Cu", 7.22, -10.81, -0.01], ["Cu", 9.02, -8.97, 0.0], ["Cu", 10.77, -7.17, 0.01], ["Cu", 12.55, -5.4, 0.01], ["Cu", 14.31, -3.6, 0.01], ["Cu", 7.21, -12.61, 1.79], ["Cu", 9.01, -10.81, 1.81], ["Cu", 10.76, -8.98, 1.81], ["Cu", 12.53, -7.18, 1.81], ["Cu", 14.32, -5.41, 1.8], ["Cu", 16.0, -3.6, 1.78], ["Cu", 12.53, -8.98, 3.59], ["Cu", 14.32, -7.16, 3.59], ["Cu", 16.13, -5.39, 3.59], ["Cu", 3.61, -5.37, -5.43], ["Cu", 5.41, -3.61, -5.4], ["Cu", 7.19, -1.8, -5.39], ["Cu", 3.61, -7.04, -3.59], ["Cu", 5.42, -5.37, -3.59], ["Cu", 7.19, -3.6, -3.6], ["Cu", 8.96, -1.82, -3.6], ["Cu", 10.59, 0.02, -3.6], ["Cu", 12.56, 1.98, -3.59], ["Cu", 5.42, -7.13, -1.77], ["Cu", 7.21, -5.37, -1.79], ["Cu", 8.99, -3.6, -1.8], ["Cu", 10.75, -1.81, -1.78], ["Cu", 12.56, 0.04, -1.62], ["Cu", 5.43, -8.99, -0.15], ["Cu", 7.24, -7.15, 0.0], ["Cu", 9.01, -5.37, 0.0], ["Cu", 10.78, -3.59, 0.0], ["Cu", 12.55, -1.8, 0.02], ["Cu", 14.38, 0.04, 0.03], ["Cu", 5.39, -10.95, 1.78], ["Cu", 7.36, -8.99, 1.8], ["Cu", 9.02, -7.16, 1.81], ["Cu", 10.78, -5.37, 1.8], ["Cu", 12.55, -3.59, 1.8], ["Cu", 14.34, -1.78, 1.79], ["Cu", 7.23, -10.83, 3.62], ["Cu", 9.02, -9.0, 3.62], ["Cu", 10.78, -7.18, 3.61], ["Cu", 12.54, -5.38, 3.61], ["Cu", 14.33, -3.6, 3.59], ["Cu", 12.53, -7.16, 5.41], ["Cu", 14.32, -5.37, 5.4], ["Cu", 16.13, -3.62, 5.4], ["Cu", 5.4, -12.59, 3.6], ["Cu", 3.64, -3.58, -3.59], ["Cu", 5.43, -1.81, -3.59], ["Cu", 7.2, 0.0, -3.6], ["Cu", 3.6, -5.36, -1.76], ["Cu", 5.41, -3.59, -1.79], ["Cu", 7.2, -1.81, -1.8], ["Cu", 8.95, 0.0, -1.78], ["Cu", 10.75, 1.84, -1.78], ["Cu", 12.55, 3.62, -1.78], ["Cu", 3.57, -7.16, 0.01], ["Cu", 5.41, -5.35, 0.0], ["Cu", 7.21, -3.58, 0.0], ["Cu", 8.99, -1.8, 0.0], ["Cu", 10.75, 0.01, 0.01], ["Cu", 12.56, 1.84, 0.03], ["Cu", 5.42, -7.02, 1.78], ["Cu", 7.24, -5.35, 1.8], ["Cu", 9.0, -3.58, 1.8], ["Cu", 10.78, -1.8, 1.8], ["Cu", 12.56, 0.0, 1.78], ["Cu", 5.41, -9.07, 3.76], ["Cu", 7.25, -7.18, 3.6], ["Cu", 9.01, -5.37, 3.6], ["Cu", 10.77, -3.58, 3.6], ["Cu", 12.55, -1.8, 3.59], ["Cu", 14.33, -0.02, 3.55], ["Cu", 5.41, -10.84, 5.42], ["Cu", 7.24, -9.03, 5.41], ["Cu", 9.02, -7.19, 5.39], ["Cu", 10.77, -5.37, 5.41], ["Cu", 12.55, -3.58, 5.39], ["Cu", 14.33, -1.82, 5.38], ["Cu", 10.77, -7.21, 7.2], ["Cu", 12.56, -5.38, 7.19], ["Cu", 14.33, -3.6, 7.21], ["Cu", 1.81, -3.56, -1.76], ["Cu", 3.63, -1.82, -1.79], ["Cu", 5.43, -0.03, -1.8], ["Cu", 3.6, -3.59, 0.02], ["Cu", 5.41, -1.81, 0.0], ["Cu", 7.19, -0.02, -0.01], ["Cu", 8.98, 1.79, -0.01], ["Cu", 10.78, 3.62, -0.01], ["Cu", 3.57, -5.39, 1.79], ["Cu", 5.42, -3.58, 1.78], ["Cu", 7.21, -1.79, 1.79], ["Cu", 9.0, -0.02, 1.8], ["Cu", 10.78, 1.79, 1.79], ["Cu", 3.55, -7.22, 3.57], ["Cu", 5.42, -5.36, 3.57], ["Cu", 7.23, -3.57, 3.58], ["Cu", 9.0, -1.79, 3.6], ["Cu", 10.78, -0.01, 3.58], ["Cu", 5.41, -7.18, 5.24], ["Cu", 7.24, -5.38, 5.37], ["Cu", 8.99, -3.57, 5.4], ["Cu", 10.77, -1.79, 5.39], ["Cu", 5.39, -9.18, 7.21], ["Cu", 7.36, -7.2, 7.19], ["Cu", 8.99, -5.36, 7.19], ["Cu", 1.79, -1.81, 0.03], ["Cu", 3.62, -0.03, 0.01], ["Cu", 5.4, 1.78, 0.0], ["Cu", 1.77, -3.6, 1.78], ["Cu", 3.6, -1.79, 1.78], ["Cu", 5.39, -0.02, 1.8], ["Cu", 3.59, -3.59, 3.44], ["Cu", 3.54, -5.56, 5.36], ["Cu", 3.42, -7.24, 7.22], ["Cu", 16.15, -1.8, -10.78]]}, "run_times": ["relaxations with the learned potential PET-MAD, and not DFT, 5 runs (59 to 214 atoms): 28 to 44 s each on 4 vCPUs (AMD EPYC).", "PBEsol relaxation, in VASP, 4 runs (208 to 214 atoms): 1,709 to 8,709 s each on 32 vCPUs (AMD EPYC, Intel Xeon).", "r²SCAN single point with optical matrix elements, in VASP, 6 runs (208 to 214 atoms): 2,361 to 6,401 s each on 32 vCPUs (AMD EPYC).", "PBEsol single point with optical matrix elements, in VASP, 6 runs (208 to 214 atoms): 2,373 to 4,263 s each on 32 vCPUs (AMD EPYC, Intel Xeon).", "LDA single point with optical matrix elements, in VASP, 6 runs (208 to 214 atoms): 1,741 to 3,748 s each on 32 vCPUs (AMD EPYC)."]}